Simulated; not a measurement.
{"formula": "La5Zn4Sn", "space_group": "P4/mmm", "property": "Mössbauer parameters", "of": {"nucleus": "119Sn"}, "method": {"name": "r²SCAN", "program": "dft", "known_error": "In our tests its isomer shifts missed 27 measured ones by 0.12 mm/s on average, and its splittings were typically a quarter off, and too large for tin(II)."}, "notes": ["The parameters are for atoms at rest. Velocities are for the γ ray of 23.87 keV. The splitting has the sign of eQVzz, for the excited level's tabulated quadrupole moment Q of −132 mb (Stone, IAEA, INDC(NDS)-0833, 2021).", "The hyperfine field rests on the calculated magnetic order, leaves out its orbital and dipolar parts, and isn't given as a value. At Sb in Pd₂MnSb it was 15% too large (Phys. Rev. C 13, OSTI 7362589).", "The isomer shift is against CaSnO₃ or SnO₂, from the density at the nucleus by a straight line that is fitted to the measured shifts of 27 sites. How well it ranks similar crystals hasn't been tested.", "Spin–orbit coupling is left out, which can move the gradients at and beside Sn. In our tests it moved some heavy elements' by next to nothing, and Bi's in Bi₂Se₃ by over half.", "The gradients are those of the magnetic state, whose order, uneven filling of the orbitals or slight distortion can give a site a gradient or an asymmetry that the structure's symmetry forbids."], "caution": "The crystal's structure or ground state is in some doubt; see the notes after the results.", "structure": {"cell": {"a": 3.761, "c": 19.315}, "sites": [["La", "1a", 0, 0, 0], ["La", "2g", 0, 0, 0.1937], ["La", "2g", 0, 0, 0.3884], ["Zn", "2h", 0.5, 0.5, 0.0985], ["Zn", "2h", 0.5, 0.5, 0.2868], ["Sn", "1d", 0.5, 0.5, 0.5]], "relaxed_in": "r²SCAN", "starting_structure": "a calculated one from the Alexandria database"}, "values": {"sites": {"Sn": {"isomer_shift_mm_per_s": 2.14, "quadrupole_splitting_mm_per_s": 1.19, "Vzz_1e21_V_per_m2": -14.4, "asymmetry": 0, "Vzz_axis": "along c", "contact_hyperfine_field_T": null}}}, "ground_state": {"method": "r²SCAN", "program": "dft", "energy_above_hull_meV_per_atom": 54, "magnetic_order": "ferrimagnetic", "kind_of_order_is_decided_in_this_method": false}, "notes_on_the_results": {"notes": ["At Sn the calculation gives a contact hyperfine field of −0.3 T, counted as positive along the crystal's net spin moment.", "By Löwdin's projections, Sn's valence shell holds 1.46 s and 2.84 p electrons, of which the p orbital along the axis of Vzz holds 1.06 electrons, and the two across it 0.89 each on average. These counts move charge from anions to cations, so they compare only between sites with like neighbours, and to about 0.03 electron. In our tests an imbalance of under 0.2 electron followed the gradient poorly. In a few test crystals an s electron was worth about +3.6 mm/s of shift, and a p electron −0.4.", "The remaining notes are on the crystal's structure and ground state.", "The magnetic order is undecided, since the lowest states are too close to rank with confidence. DFT often gives a metal weak moments that the real one lacks, so this one's may not be real."]}, "run_times": {"this_property": ["r²SCAN single point with electric field gradients, 2 runs (10 atoms, spin-polarised): 41 s (676 k-points) and 82 s (1,452 k-points) on 16 vCPUs (AMD EPYC).", "r²SCAN single point (10 atoms, 507 k-points, spin-polarised): 40 s on 16 vCPUs (AMD EPYC).", "Together these used 43 vCPU-minutes."]}}